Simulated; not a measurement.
{"material": "amorphous Zn₈₀Hf₂₀ oxide", "family": "amorphous oxide semiconductors", "design": {"base": "Zn", "second": "Hf", "second_percent": 20, "third": null, "third_percent": 0, "fourth": null, "fourth_percent": 0}, "nominal_atomic_percent": {"Hf": 9.09, "O": 54.55, "Zn": 36.36}, "method": "One cell of this glass, which learned potentials quenched from the melt and DFT then relaxed. One cell's values scatter about the glass's. Springs kept the hot anions from pairing. So fast a quench leaves more disorder than a real glass has, and the composition may really crystallise or unmix. VASP then calculated the cells in r²SCAN+rVV10 at one k-point, without spin. A cell counts as relaxed if no force is over 0.15 eV/Å. A learned potential proposes how the ions follow a strain or a field, and directions in which it slides are pinned. That can leave one cell's modulus a fifth too high. The moduli are Voigt's averages, an upper bound. Neighbours are counted within 1.32 times the cation's usual distance to its three nearest anions, and their means are over the cations. The mean bond length averages each kind of bond's median. The formation energy is from the elements' crystals and molecules, whose runs had their own cutoff and k-meshes, with no correction. The electrons' responses are plain r²SCAN's. ε∞ is from our DFT code, by perturbation theory on a 3×3×3 mesh, with the cells as VASP had relaxed them. The ions' part of κ is VASP's, with Born charges from a finite field at one k-point. The spectrum is VASP's, of independent electrons on a 3×3×3 mesh, with the empty bands raised by HSE06's shift. Tauc's line is fitted where α is 30,000 to 200,000 per cm, and no gap is given where it ends well below the cells' lowest transitions. The index is at 633 nm, from our DFT code's ε∞, with that spectrum's dispersion.", "check_against_measurements": {"summary": "Against measurements on dense films and bulk glasses of oxides and oxynitrides, this method's mean error, and its root-mean-square error in a change, were: density 1% low and 5% (45 cases); Young's modulus 18% low and 21% (29 cases); index 1% high and 3% (34 cases); dielectric constant κ 3% low and 37% (76 cases); Tauc gap 13% low and 23% (31 cases, and 1 with no value). Over amorphous materials of all sorts, they were 1% high and 2% for 50 bond lengths, and 1% high and 13% for 53 coordination numbers. No formation energy or thermal conductivity was compared. Those cases had ε∞ from VASP's finite field at one k-point, so the index and κ with our DFT code's ε∞ haven't been compared with measurements.", "properties": {"density": {"bar": "met", "least_change_taken_as_resolved": "12%"}, "Young's modulus": {"bar": "missed, with an error in a change of 21% (23% among films), against a bar of 11% and 64% for predicting no change", "least_change_taken_as_resolved": "26%"}, "refractive index": {"bar": "missed, with an error in a change of 4.1% among films, against a bar of 3.5% and 19% for predicting no change", "least_change_taken_as_resolved": "7%"}, "dielectric constant κ": {"bar": "missed, with an error in a change of 37% (45% among films), against a bar of 15% and 90% for predicting no change", "least_change_taken_as_resolved": "57%"}, "mean bond length": {"bar": "missed, with an error in a change of 2.7% among films, against a bar of 2% and 22% for predicting no change", "least_change_taken_as_resolved": "4%"}, "mean coordination number": {"bar": "missed, with an error in a change of 13% (15% among films), against a bar of 10% and 69% for predicting no change", "least_change_taken_as_resolved": "17%"}}}, "atoms_in_the_cell": {"Hf": 9, "O": 54, "Zn": 36}, "density_g_per_cm3": 6.692, "youngs_modulus_gpa": 115.394, "mean_coordination": 4.6, "mean_bond_length_angstrom": 2.02, "formation_energy_ev_per_atom": -2.135, "static_dielectric_constant": 15.967, "refractive_index": 2.069, "bulk_modulus_gpa": 115.939, "shear_modulus_gpa": 43.247, "electronic_dielectric_constant": 4.128, "hse06_gap_between_levels_at_gamma_ev": 3.43, "failures": [], "structure_from_the_learned_potential": {"cubic_cell_side_angstrom": 10.632, "positions_angstrom": {"Hf": [[6.866, 7.326, 7.883], [3.525, 7.627, 8.217], [3.944, 0.079, 3.511], [1.001, 7.713, 6.344], [3.362, 2.131, 8.779], [5.562, 5.226, 5.617], [0.027, 6.556, 2.78], [7.817, 6.657, 0.301], [8.766, 1.331, 2.433]], "O": [[2.786, 1.629, 2.523], [9.458, 3.849, 6.777], [0.102, 5.084, 9.474], [7.773, 0.915, 6.365], [4.758, 10.063, 1.688], [10.003, 6.941, 7.099], [5.084, 3.412, 9.303], [4.223, 6.652, 4.858], [1.203, 5.008, 2.058], [1.225, 3.779, 4.781], [2.237, 6.209, 7.134], [7.853, 9.017, 7.576], [7.979, 2.933, 9.338], [9.32, 8.048, 10.421], [10.281, 2.734, 1.568], [1.348, 6.918, 4.473], [6.877, 2.144, 1.521], [8.035, 5.988, 8.96], [9.794, 8.455, 3.047], [4.138, 1.238, 10.48], [1.337, 8.157, 8.736], [6.917, 0.224, 9.615], [2.247, 3.335, 7.546], [6.3, 5.271, 0.451], [6.455, 7.849, 9.895], [1.038, 7.687, 1.432], [2.822, 8.722, 6.601], [3.132, 6.011, 9.841], [1.29, 10.405, 0.476], [2.205, 3.207, 10.267], [2.264, 0.541, 8.297], [5.044, 6.128, 7.725], [8.603, 2.948, 3.808], [9.073, 0.161, 0.812], [9.055, 5.746, 1.653], [6.468, 3.548, 6.337], [9.782, 0.074, 8.67], [5.388, 1.619, 4.062], [2.411, 9.428, 3.615], [3.721, 8.662, 9.981], [6.823, 7.576, 1.921], [10.536, 0.787, 3.297], [9.63, 5.515, 4.22], [3.971, 3.944, 5.182], [0.294, 9.654, 5.976], [4.307, 4.094, 1.962], [6.331, 4.881, 3.706], [7.789, 10.544, 3.388], [3.942, 7.017, 1.844], [5.226, 8.659, 7.52], [4.965, 1.366, 7.557], [5.298, 9.647, 4.562], [3.042, 1.041, 5.208], [7.19, 6.383, 6.086]], "Zn": [[10.562, 3.59, 3.393], [4.576, 8.37, 5.66], [10.381, 9.225, 1.108], [4.687, 2.19, 5.832], [8.293, 9.443, 9.537], [2.942, 5.364, 1.308], [0.895, 10.134, 9.164], [6.701, 0.299, 4.904], [5.718, 3.089, 2.927], [2.139, 10.606, 6.475], [5.476, 5.887, 2.267], [0.649, 3.417, 6.584], [6.468, 2.639, 8.062], [1.929, 4.859, 8.733], [0.507, 4.021, 0.434], [9.026, 5.687, 6.014], [2.534, 5.302, 5.377], [9.215, 10.29, 6.84], [2.659, 2.703, 4.153], [3.477, 2.673, 1.016], [10.33, 7.0, 9.062], [6.603, 3.393, 0.08], [0.461, 9.742, 3.965], [3.195, 10.279, 0.341], [8.184, 2.721, 5.717], [6.148, 10.408, 7.86], [1.0, 1.238, 1.719], [2.996, 7.608, 3.42], [2.197, 7.652, 0.036], [5.2, 8.318, 0.795], [4.961, 5.29, 9.569], [9.094, 4.35, 8.65], [8.158, 4.818, 3.174], [7.878, 8.764, 2.888], [8.751, 1.256, 9.811], [5.914, 0.629, 0.572]]}}, "structure_relaxed_by_dft": {"cubic_cell_side_angstrom": 10.618, "positions_angstrom": {"Hf": [[6.847, 7.32, 7.857], [3.461, 7.633, 8.222], [3.944, 0.068, 3.501], [0.965, 7.725, 6.371], [3.383, 2.149, 8.768], [5.54, 5.238, 5.623], [0.03, 6.55, 2.778], [7.807, 6.637, 0.286], [8.738, 1.331, 2.428]], "O": [[2.782, 1.605, 2.52], [9.44, 3.839, 6.759], [0.1, 5.084, 9.461], [7.76, 0.953, 6.363], [4.76, 10.054, 1.678], [9.963, 6.927, 7.135], [5.102, 3.399, 9.272], [4.218, 6.646, 4.829], [1.19, 4.977, 2.081], [1.216, 3.749, 4.78], [2.215, 6.194, 7.122], [7.804, 9.031, 7.538], [7.995, 2.938, 9.326], [9.285, 8.028, 10.375], [10.241, 2.716, 1.543], [1.331, 6.896, 4.475], [6.879, 2.152, 1.519], [7.949, 5.949, 8.947], [9.785, 8.436, 3.041], [4.14, 1.235, 10.457], [1.34, 8.185, 8.606], [6.909, 0.26, 9.59], [2.234, 3.321, 7.559], [6.262, 5.273, 0.446], [6.48, 7.887, 9.877], [0.954, 7.628, 1.335], [2.816, 8.705, 6.552], [3.146, 6.027, 9.811], [1.275, 10.388, 0.48], [2.252, 3.272, 10.292], [2.287, 0.544, 8.307], [5.03, 6.129, 7.679], [8.564, 2.95, 3.774], [9.048, 0.144, 0.814], [9.047, 5.735, 1.63], [6.439, 3.549, 6.324], [9.771, 0.077, 8.659], [5.376, 1.606, 4.052], [2.406, 9.403, 3.561], [3.732, 8.663, 9.984], [6.796, 7.546, 1.921], [10.516, 0.818, 3.315], [9.618, 5.486, 4.202], [3.955, 3.951, 5.179], [0.277, 9.654, 5.964], [4.312, 4.067, 2.008], [6.316, 4.896, 3.703], [7.79, 10.516, 3.401], [3.86, 6.985, 1.818], [5.186, 8.643, 7.541], [4.955, 1.361, 7.546], [5.311, 9.608, 4.537], [3.047, 1.028, 5.194], [7.185, 6.39, 6.057]], "Zn": [[10.541, 3.583, 3.387], [4.579, 8.363, 5.676], [10.35, 9.2, 1.075], [4.691, 2.202, 5.825], [8.259, 9.438, 9.512], [2.926, 5.217, 1.289], [0.903, 10.113, 9.145], [6.696, 0.291, 4.917], [5.753, 3.095, 2.958], [2.158, 10.594, 6.479], [5.443, 5.88, 2.249], [0.645, 3.405, 6.581], [6.507, 2.597, 8.04], [1.934, 4.87, 8.72], [0.473, 4.021, 0.428], [9.025, 5.694, 5.995], [2.497, 5.296, 5.359], [9.191, 10.292, 6.825], [2.67, 2.696, 4.151], [3.523, 2.633, 1.038], [10.411, 7.017, 9.11], [6.614, 3.402, 0.066], [0.458, 9.743, 3.951], [3.176, 10.278, 0.34], [8.162, 2.746, 5.68], [6.091, 10.379, 7.878], [0.993, 1.236, 1.724], [3.007, 7.572, 3.482], [2.452, 7.59, 0.321], [5.255, 8.339, 0.787], [4.962, 5.28, 9.512], [9.079, 4.376, 8.618], [8.134, 4.827, 3.147], [7.857, 8.724, 2.916], [8.779, 1.272, 9.81], [5.92, 0.64, 0.57]]}}, "run_times": ["r²SCAN response to a field in our DFT code, 4 runs (99 atoms): 33 to 48 s each on one H100."]}